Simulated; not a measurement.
{"title": "A matched pair for the selective deposition of Ru: Ru(EtCp)₂, with SiMe₂(nBu)(NMe₂) as the inhibitor, on Ru(0001) and on SiO₂", "precursor": "Ru(EtCp)₂ [bis(ethylcyclopentadienyl)ruthenium]", "inhibitor": "SiMe₂(nBu)(NMe₂) [butyl(dimethylamino)dimethylsilane]", "co-reactant": "H₂ [hydrogen]", "series": ["Selective deposition: Ru(EtCp)₂ [bis(ethylcyclopentadienyl)ruthenium], after each inhibitor, on two surfaces. The first is bare Ru(0001), and the second is amorphous SiO₂ with 4.1 OH per nm²"], "method": "Plane-wave PAW DFT, on periodic slabs. Learned potentials quenched any glass and proposed the poses and paths, and r²SCAN+rVV10 refined the lowest, so it gives the structures, bond lengths and charges. The other functionals' energies are single points on those structures, with hybrids only where the slab has a gap. A lower pose or path may exist, and only a few sorts of first reaction were searched. On a layer those were up to three sorts at what is left of the surface, and one attack on the inhibitor.", "known_errors": "Such calculations failed our test of whether they predict a measured selectivity. A kinetic rule, which we fixed beforehand, turned their energies into a call of growth on one surface, on the other, or with no selectivity. It was right for 22 of 50 published cases (44%), where always saying “no selectivity” is right for 25. Of the 25 selective cases it got 6 and had 3 backwards, and it called 9 of the other 25 selective. Where all the functionals agreed it was right for 19 of 38. On 24 further cases it got 11, as does that same guess. This tests the slabs, the energies and that rule together, and says nothing of any one energy's accuracy. The simpler comparisons of rates that are given here weren't tested themselves, and neither they nor the methods' agreement should be read as a forecast of whether or where a film grows. Each surface is one small, ideal patch, which is taken to stay as it is. A rate is that of the most reactive site that was found, however scarce, so a face with few such sites can seem as reactive as one with many. Steps, grain boundaries, dirt, later reactions, the precursor's decomposition in the gas and the growth of nuclei are left out, so a ratio of first steps' rates isn't a film's selectivity. This method's transition states missed our check against measurements: r²SCAN+rVV10 put 18 of 19, mostly of small molecules on silicon and metals, lower against the gas than experiments do, and was off by 0.38 eV on average (76% of their mean size, or 3.7 decades in a rate at 250 °C), and rev-vdW-DF2 by 0.30 eV (59%). A second check judged r²SCAN+rVV10's mean errors by pass marks that we fixed beforehand. Its measurements are mostly of small molecules, and its desorptions mostly of weakly bound ones, near 200 K. The 55 free-energy barriers to desorption from metals were 22% off, mostly too high, which passes, but is no better than guessing one value for all (rev-vdW-DF2 was 30% off, mostly too low, and misses). Without Au and Ag r²SCAN+rVV10's error is 32%, which would miss. The 31 on bare oxides and graphite were 18% off, which passes (rev-vdW-DF2 was 29% off, and misses). The 20 prefactors of desorption were 1.5 decades off, mostly too high, which only just passes, but is no better than guessing one value for all. The 16 free-energy barriers to a first reaction on metals were 26% off, mostly too low, which misses (rev-vdW-DF2 was 26% off, mostly too low, and misses). The 14 free-energy barriers to a layer's decomposition on metals were 51% off, mostly too high, which misses, and is no better than guessing one value for all (rev-vdW-DF2 was 50% off, and misses). The worst was four times too high, in a perfect layer that left its fragments no free site, and 3 more layers gave no value. The 10 chances that a precursor reacts at a collision were 4.2 decades off, too high in 8, which misses, and is no better than guessing one value for all (rev-vdW-DF2 was 4.0 decades off, too high in 8, and misses). About half of those references are our estimates from the dose that saturates a face, whereas the calculation is for its best site. The 12 chances that H₂ or CH₄ reacts at a collision with a metal were 1.6 decades off, too high in 12, which passes (rev-vdW-DF2 was 1.0 decades off, too high in 10, and passes). The 43 full layers' densities were 27% off, which misses. On metals the outcome was right for 42 of 43 molecules that react on heating, and 18 of 27 that leave whole, which misses. Another 5 of its slowest cases hadn't ended. No rate was checked for a precursor of Mo, Ru or Hf, on a native oxide, or for any precursor on a layer. The SiO₂ slab isn't in its lowest form. The values here count from the slab as it was prepared, unless they say otherwise.", "definitions": "Energies are electronic ones, in eV, with no zero-point term. A binding energy, a top and a reaction energy count from the surface and the molecule apart, and are negative where they lie lower. A reaction's top is its highest saddle, or what stands in for one, and its products may lie higher still. Its barrier is that top above the whole molecule's bound state, as it's given. No barrier was searched between that state and the gas or a path's start, so the desorption barrier is taken as the binding's size. A reaction's values are those of the site where its path was followed, and its product may lie lower at another. A table of the fastest reaction's rates takes each method's own fastest at each temperature. But on a layer each reaction's way in from the gas was followed too, and gives the top where it's the harder step. A layer's loss counts from the intact layer, with any co-reactant apart. It's that of one of the better-held molecules, so a weaker one may go sooner, and the last ones later. A method that has no value for it is given r²SCAN+rVV10's in the fates. Those and the uptakes are a freshly dosed layer's, before any co-reactant. A star marks what is bound to the surface, and ·H a molecule or ligand that has taken up a hydrogen.", "rates": {"about": "Rates are by transition-state theory, from each named method's energies on r²SCAN+rVV10's structures, with a value for each temperature. The spread is the range of the methods' logarithms. rev-vdW-DF2 and optB88-vdW are close kin, so their agreement shows little. Gases are ideal, with their translation, rigid rotation, symmetry number and spin. Calculated vibrations are r²SCAN+rVV10's harmonic ones, of the whole molecule and of the surface's light atoms that it engages. A small imaginary one counts as real, and any under 50 cm⁻¹ is raised to that. Estimated vibrations come from a rule of ours, which turns a gas's rigid motions into soft vibrations and is fitted to calculated ones, so their prefactors are only typical ones. On 919 calculated states, most of them outside that fit, it misses the free energy's thermal part by 12% on average (about 13-fold in a rate at 280 °C), and by far more with bulky ligands, so it's shifted to match a like calculated state where there is one. For a bulky precursor that is bonded or reacting on an insulator's layer, that shift instead comes from fits of ours to how tightly its structure is held, made on about 4,000 calculated states. With each face left out in turn, they miss those states' thermal part by 5% on average (about threefold in a rate at 250 °C). They're less sure in the most crowded states, and at a top that is no saddle. On a conductor's layer the same fits are used, and are less sure, since they were made on insulators. They're corrected there by half of their mean miss on the clean face, for that precursor or else for others. Every site is taken to cover 0.2 nm², to match the calculated one, to ignore its neighbours and to trap each molecule that strikes it while it's empty. Desorption follows from that by detailed balance. “At once” marks a constant over kT/h, about 10¹³ s⁻¹, where this theory fails and no spread is given. A reaction's rate is how fast an unreacted site is converted for good, if that were its only reaction. A product can fall back until its by-product leaves, or until a further step uses it up, which is assumed to take a second. Only the time that a site spends unreacted is counted, so a rate can exceed that step's. A layer's group that leaves as a molecule counts as lost only once it's in the gas. An H atom that splits off an arriving molecule on a metal is assumed not to return. The rate includes the wait for a molecule, so it can't exceed the collisions, and methods that all reach that limit may still differ on the barrier. Tunnelling, other conformers and a weakly bound molecule's free gliding are left out, so the spread isn't the whole error. These are single steps on an ideal face, and not rates of growth.", "celsius": [150, 250, 350], "pressures_Pa": {"precursor": 10, "inhibitor": 100, "co-reactant": 100}}, "surfaces": {"Ru(0001)": {"is": "bare Ru(0001)", "work_function_eV": {"r²SCAN+rVV10": 5.15}}, "SiO₂": {"is": "amorphous SiO₂ with 4.1 OH per nm²", "note": "This is one patch of 1.5 nm² of one glass, whose sites differ from each other and from other patches'. It has strained small rings, and hollows about 5 Å deep.", "slab's_band_edges_from_the_vacuum_eV": {"r²SCAN+rVV10": {"highest_filled": -8.15, "lowest_empty": -1.93}, "HSE06-D3(BJ)": {"highest_filled": -9.09, "lowest_empty": -1.75}}}}, "precursor_on_the_clean_surfaces": {"Ru(0001)": {"doubts": ["Some of these results are doubtful; see the notes after them."], "whole_molecule": {"shortest_distances_Å": {"its Ru to the face's Ru": 2.56, "its C to the face's Ru": 2.14}, "its_most_stretched_bond": "Ru–C, by 114%", "bader_charge_of_the_bound_molecule_e": -0.38, "binding_energy_eV": {"r²SCAN+rVV10": -3.15, "rev-vdW-DF2": -2.7, "optB88-vdW": -2.62, "spread": "0.53 eV (17%)"}, "vibrations": "calculated", "desorption": {"log10_prefactor_per_second_at_250_C": 18.1, "log10_rate_constant_per_second": {"r²SCAN+rVV10": [-20.3, -13.0, -8.0], "rev-vdW-DF2": [-15.0, -8.6, -4.3], "optB88-vdW": [-14.0, -7.9, -3.7], "spread": [6.3, 5.1, 4.3]}}}, "fastest_reaction_by_r²SCAN+rVV10_at_250_C": {"equation": "Ru(EtCp)₂ → C₁₄H₁₇Ru* + H*, by C–H scission", "doubts": ["Its top is the highest structure on the lowest way through all that DFT's search calculated, and may be no true saddle.", "Some of these results are doubtful; see the notes after them."], "sort": "scission of one of its C–H bonds", "lengths_at_its_top_Å": {"C–H, parting": 1.44}, "bader_charge_of_the_gas's_atoms_at_its_end_e": -0.59, "barrier_eV": {"r²SCAN+rVV10": 0.21, "rev-vdW-DF2": 0.18, "optB88-vdW": 0.22, "spread": "0.04 eV (19%)"}, "reaction_energy_eV": {"r²SCAN+rVV10": -3.94, "rev-vdW-DF2": -3.44, "optB88-vdW": -3.31, "spread": "0.63 eV (16%)"}, "vibrations": "calculated", "log10_prefactor_per_second_at_250_C": 13.0, "notes_on_the_results": {"doubts": ["An approximate top stands in for its transition state, so its rate is rough.", "On its path the molecule comes near its periodic image, so the values include that contact."]}}, "log10_rate_of_the_fastest_reaction_per_site_per_second": {"r²SCAN+rVV10": [4.2, 4.1, 4.1], "rev-vdW-DF2": [4.2, 4.1, 4.1], "optB88-vdW": [4.2, 4.1, 4.1], "spread": [0.0, 0.0, 0.0]}, "other_reactions": [{"equation": "Ru(EtCp)₂ → Ru(EtCp)* + EtCp*", "no_result": "DFT followed it, but its top, its product or its rate was unsound, so its values are left out. As calculated it wasn't clearly faster than those that are given, though it might be."}], "notes_on_the_results": {"doubts": ["The bound molecule comes within 2.3 Å of its periodic image, so its energy includes that contact.", "The bound molecule has a bond far longer than in the gas (Ru–C, by 114%), so it's only loosely called whole. Its binding, and the barriers that count from it, are those of a molecule that has already opened or partly come apart."]}}, "SiO₂": "It isn't given here."}, "inhibitor_on_the_clean_surfaces": {"Ru(0001)": {"doubts": ["Some of these results are doubtful; see the notes after them."], "whole_molecule": {"shortest_distances_Å": {"its N to the face's Ru": 2.33}, "its_most_stretched_bond": "Si–N, by 5%", "bader_charge_of_the_bound_molecule_e": -0.02, "binding_energy_eV": {"r²SCAN+rVV10": -1.82, "rev-vdW-DF2": -1.41, "optB88-vdW": -1.52, "spread": "0.41 eV (23%)"}, "vibrations": "calculated", "desorption": {"log10_prefactor_per_second_at_250_C": 20.2, "log10_rate_constant_per_second": {"r²SCAN+rVV10": [-1.5, 2.7, 5.5], "rev-vdW-DF2": [3.5, 6.7, 8.9], "optB88-vdW": [2.1, 5.6, 7.9], "spread": [5.0, 4.0, 3.4]}}}, "fastest_reaction_by_r²SCAN+rVV10_at_250_C": {"equation": "SiMe₂(nBu)(NMe₂) → C₈H₂₀NSi* + H*, by C–H scission", "doubts": ["Some of these results are doubtful; see the notes after them."], "sort": "scission of one of its C–H bonds", "lengths_at_its_top_Å": {"C–H, parting": 1.45}, "bader_charge_of_the_gas's_atoms_at_its_end_e": -0.64, "barrier_eV": {"r²SCAN+rVV10": 0.28, "rev-vdW-DF2": 0.32, "optB88-vdW": 0.45, "spread": "0.17 eV (61%)"}, "top_eV": {"r²SCAN+rVV10": -1.54, "rev-vdW-DF2": -1.09, "optB88-vdW": -1.07, "spread": "0.47 eV (31%)"}, "reaction_energy_eV": {"r²SCAN+rVV10": -2.59, "rev-vdW-DF2": -2.1, "optB88-vdW": -2.04, "spread": "0.55 eV (21%)"}, "vibrations": "calculated", "log10_prefactor_per_second_at_250_C": 12.2, "notes_on_the_results": {"doubts": ["On its path the molecule comes near its periodic image, so the values include that contact.", "Its reaction energy is that of a lower form of the product, to which no way was calculated."]}}, "log10_rate_of_the_fastest_reaction_per_site_per_second": {"r²SCAN+rVV10": [5.3, 5.3, 5.2], "rev-vdW-DF2": [5.3, 5.3, 5.2], "optB88-vdW": [5.3, 5.3, 5.2], "spread": [0.0, 0.0, 0.0]}, "other_reactions": [{"equation": "SiMe₂(nBu)(NMe₂) → SiMe₂(nBu)* + NMe₂*", "doubts": ["Some of these results are doubtful; see the notes after them."], "r²SCAN+rVV10": {"reaction_energy_eV": -2.39}, "notes_on_the_results": {"doubts": ["Another proposed path, which might be lower, came to nothing in DFT.", "On its path the molecule comes near its periodic image, so the values include that contact.", "Its reaction energy is that of a lower form of the product, to which no way was calculated."]}}], "notes_on_the_results": {"doubts": ["The bound molecule comes within 2.3 Å of its periodic image, so its energy includes that contact."]}}, "SiO₂": {"cell": "1.45 nm², 101 atoms before the gas, 1×1 k-points and 540 eV", "whole_molecule": {"shortest_distances_Å": {"its N to the face's H": 1.46}, "its_most_stretched_bond": "Si–N, by 4%", "bader_charge_of_the_bound_molecule_e": 0.16, "binding_energy_eV": {"r²SCAN+rVV10": -1.21, "rev-vdW-DF2": -1.17, "optB88-vdW": -1.47, "HSE06-D3(BJ)": -1.28, "ωB97M-V": -1.17, "spread": "0.30 eV (25%)"}, "vibrations": "calculated", "desorption": {"log10_prefactor_per_second_at_250_C": 19.7, "log10_rate_constant_per_second": {"r²SCAN+rVV10": [6.0, 8.6, 10.4], "rev-vdW-DF2": [6.5, 9.0, 10.7], "optB88-vdW": [2.8, 6.1, 8.2], "HSE06-D3(BJ)": [5.1, 7.9, 9.8], "ωB97M-V": [6.4, 9.0, 10.7], "spread": [3.7, 2.9, 2.5]}}}, "fastest_reaction_by_r²SCAN+rVV10_at_250_C": {"equation": "O–H* + SiMe₂(nBu)(NMe₂) → O–SiMe₂(nBu)* + HNMe₂", "sort": "exchange of its NMe₂ with the face's O–H", "lengths_at_its_top_Å": {"O–H, parting": 1.63, "H–N, forming": 1.02, "Si–O, forming": 1.86}, "barrier_eV": {"r²SCAN+rVV10": 0.55, "rev-vdW-DF2": 0.6, "optB88-vdW": 0.61, "HSE06-D3(BJ)": 0.63, "ωB97M-V": 0.49, "spread": "0.14 eV (25%)"}, "top_eV": {"r²SCAN+rVV10": -0.66, "rev-vdW-DF2": -0.57, "optB88-vdW": -0.87, "HSE06-D3(BJ)": -0.65, "ωB97M-V": -0.68, "spread": "0.30 eV (45%)"}, "reaction_energy_with_the_by_product_in_the_gas_eV": {"r²SCAN+rVV10": -1.2, "rev-vdW-DF2": -1.11, "optB88-vdW": -1.33, "HSE06-D3(BJ)": -1.29, "ωB97M-V": -1.23, "spread": "0.22 eV (18%)"}, "desorption_barrier_of_the_by_product_eV": {"r²SCAN+rVV10": 0.33, "rev-vdW-DF2": 0.29, "optB88-vdW": 0.4, "HSE06-D3(BJ)": 0.33, "ωB97M-V": 0.34, "spread": "0.11 eV (33%)"}, "vibrations": "calculated", "log10_prefactor_per_second_at_250_C": 11.9}, "log10_rate_of_the_fastest_reaction_per_site_per_second": {"r²SCAN+rVV10": [2.2, 1.4], "rev-vdW-DF2": [2.2, 1.3, 0.6], "optB88-vdW": [3.4, 4.1, 3.1], "HSE06-D3(BJ)": [2.9, 2.1, 1.4], "ωB97M-V": [3.6, 2.4, 1.6]}, "other_reactions": [{"equation": "SiMe₂(nBu)(NMe₂) → SiC₈H₂₁N(H)*, with what it took from the face in brackets", "doubts": ["Some of these results are doubtful; see the notes after them."], "r²SCAN+rVV10": {"reaction_energy_eV": -1.52}, "notes_on_the_results": {"doubts": ["At 250 °C its product mostly falls back.", "Its saddle is very loose, or another motion's."]}}]}}, "inhibitor_layers": {"Ru(0001)": {"form": "a layer of SiC₈H₂₀N from SiMe₂(nBu)(NMe₂), held by C–Ru and N–Ru bonds (SiMe₂(nBu)(NMe₂) → SiC₈H₂₀N* + ½ H₂)", "molecules_in_the_cell": 3, "molecules_per_nm2": 1.9, "height_Å": 7.3, "bonds_to_the_face": {"C–Ru": {"for_each_molecule": 2.7, "mean_Å": 2.29}, "N–Ru": {"for_each_molecule": 1.0, "mean_Å": 2.35}}, "share_of_the_face_hidden_from_above": 0.91, "widest_opening_from_above_Å": 1.8, "widest_opening_with_one_missing_Å": 4.4, "energy_of_adding_the_first_eV": {"r²SCAN+rVV10": -1.97, "rev-vdW-DF2": -1.59, "optB88-vdW": -1.58, "spread": "0.39 eV (20%)"}, "loss_by_heat": {"equation": "C₈H₂₀NSi* → CH₂* + C₇H₁₈NSi*", "doubts": ["Only the scission of one of each molecule's Si–C bonds was searched. Its other bonds may part far sooner.", "Some of these results are doubtful; see the notes after them."], "top_eV": {"r²SCAN+rVV10": 0.27, "rev-vdW-DF2": 0.26, "optB88-vdW": 0.34, "spread": "0.08 eV (30%)"}, "reaction_energy_eV": {"r²SCAN+rVV10": -0.33, "rev-vdW-DF2": -0.25, "optB88-vdW": -0.1, "spread": "0.23 eV (70%)"}, "vibrations": "calculated and estimated", "log10_rate_of_crossing_its_top_per_molecule_per_second": {"r²SCAN+rVV10": [9.7, 10.2, 10.6], "rev-vdW-DF2": [9.8, 10.3, 10.7], "optB88-vdW": [8.8, 9.6, 10.1], "spread": [1.0, 0.7, 0.6]}, "notes_on_the_results": {"doubts": ["By r²SCAN+rVV10 at 250 °C its product mostly falls back, so its rate of crossing is an upper limit on its decomposing by this path.", "In C₈H₂₀NSi* → CH₂* + C₇H₁₈NSi* nothing was followed to the gas. Its products lie where the path ended, which may be far above their lowest places. So the molecule may decompose nearly as fast as it crosses that top."]}}}, "SiO₂": {"form": "a layer of SiC₆H₁₅ from SiMe₂(nBu)(NMe₂), held by Si–O bonds, in place of some of the face's H (SiMe₂(nBu)(NMe₂) + H* → SiC₆H₁₅* + C₂H₇N)", "molecules_in_the_cell": 3, "molecules_per_nm2": 2.1, "height_Å": 4.3, "bonds_to_the_face": {"Si–O": {"for_each_molecule": 1.0, "mean_Å": 1.68}}, "share_of_the_face_hidden_from_above": 0.86, "widest_opening_from_above_Å": 1.8, "widest_opening_with_one_missing_Å": 5.6, "face's_protons_left_in_the_cell": {"O–H": 3}, "energy_of_adding_the_first_eV": {"r²SCAN+rVV10": -1.31, "rev-vdW-DF2": -1.19, "optB88-vdW": -1.46, "HSE06-D3(BJ)": -1.39, "ωB97M-V": -1.35, "spread": "0.27 eV (21%)"}, "loss_by_heat": {"equation": "C₆H₁₅OSi* + H* → C₆H₁₆OSi", "doubts": ["Some of these results are doubtful; see the notes after them."], "top_eV": {"r²SCAN+rVV10": 2.04, "rev-vdW-DF2": 1.84, "optB88-vdW": 1.91, "HSE06-D3(BJ)": 1.98, "ωB97M-V": 2.04, "spread": "0.20 eV (10%)"}, "reaction_energy_with_the_by_product_in_the_gas_eV": {"r²SCAN+rVV10": 2.97, "rev-vdW-DF2": 2.71, "optB88-vdW": 3.21, "HSE06-D3(BJ)": 3.0, "ωB97M-V": 3.1, "spread": "0.50 eV (17%)"}, "vibrations": "calculated and estimated", "log10_rate_per_molecule_per_second": {"r²SCAN+rVV10": [-14.3, -7.8, -3.7], "rev-vdW-DF2": [-11.2, -5.3, -1.9], "optB88-vdW": [-17.1, -10.1, -5.3], "HSE06-D3(BJ)": [-14.7, -8.1, -3.7], "ωB97M-V": [-15.8, -9.0, -4.5], "spread": [5.9, 4.8, 3.4]}, "notes_on_the_results": {"doubts": ["A stretch of its way has no located saddle, and a higher one may lie there.", "Its top has no imaginary vibration among the atoms that were moved, so it's very flat, or needs more of the face to move.", "One of its bonds parts where no saddle was located, so its saddle is that of another stage."]}}, "loss_by_H₂": {"equation": "C₆H₁₅Si* + H₂ → C₆H₁₆Si + H*", "top_eV": {"r²SCAN+rVV10": 2.49, "rev-vdW-DF2": 2.4, "optB88-vdW": 2.44, "HSE06-D3(BJ)": 2.49, "ωB97M-V": 2.62, "spread": "0.22 eV (9%)"}, "reaction_energy_with_the_by_product_in_the_gas_eV": {"r²SCAN+rVV10": 1.74, "rev-vdW-DF2": 1.66, "optB88-vdW": 2.01, "HSE06-D3(BJ)": 1.72, "ωB97M-V": 1.81, "spread": "0.35 eV (20%)"}, "vibrations": "calculated", "log10_rate_per_molecule_per_second": {"r²SCAN+rVV10": [-27.4, -21.5, -17.6], "rev-vdW-DF2": [-26.2, -20.6, -16.8], "optB88-vdW": [-26.7, -21.0, -17.1], "HSE06-D3(BJ)": [-27.3, -21.5, -17.5], "ωB97M-V": [-28.8, -22.7, -18.5], "spread": [2.6, 2.1, 1.7]}}}}, "precursor_on_a_full_layer": {"Ru(0001)": {"note": "These take the layer as given, though r²SCAN+rVV10 doesn't show it to stay at 150 or 250 or 350 °C.", "cell": "1.57 nm², with 190 atoms in the slab and its layer, 2×2 k-points and a cutoff of 510 eV", "not_searched": ["The clean face's reaction Ru(EtCp)₂ → Ru(EtCp)* + EtCp* wasn't searched here.", "The products of an attack at the N that anchors the inhibitor, with a ligand going to the face's Ru didn't keep their bonds as DFT relaxed them."], "whole_molecule": {"shortest_distances_Å": {"its H to an inhibitor's H": 2.09}, "height_of_its_Ru_above_the_undisturbed_layer's_highest_heavy_atom_Å": 0.4, "bader_charge_of_the_bound_molecule_e": 0.0, "binding_energy_eV": {"r²SCAN+rVV10": -0.79, "rev-vdW-DF2": -0.66, "optB88-vdW": -1.11, "spread": "0.45 eV (57%)"}, "vibrations": "estimated", "desorption": {"log10_prefactor_per_second_at_250_C": 18.2, "log10_rate_constant_per_second": {"r²SCAN+rVV10": [10.1, 11.7, 12.7], "rev-vdW-DF2": [11.7, 13.0, "at once"], "optB88-vdW": [6.4, 8.7, 10.2], "spread": [5.3, 4.3, null]}}}, "fastest_reaction_by_r²SCAN+rVV10_at_250_C": {"equation": "Ru(EtCp)₂ → C₁₄H₁₇Ru* + H*, by C–H scission", "doubts": ["Some of these results are doubtful; see the notes after them."], "sort": "scission of one of its C–H bonds", "lengths_at_its_top_Å": {"C–H, parting": 1.52}, "barrier_eV": {"r²SCAN+rVV10": 1.02, "rev-vdW-DF2": 1.21, "optB88-vdW": 1.4, "spread": "0.38 eV (37%)"}, "top_eV": {"r²SCAN+rVV10": 0.23, "rev-vdW-DF2": 0.56, "optB88-vdW": 0.3, "spread": "0.33 eV (143%)"}, "reaction_energy_eV": {"r²SCAN+rVV10": -0.48, "rev-vdW-DF2": -0.06, "optB88-vdW": -0.31, "spread": "0.42 eV (88%)"}, "vibrations": "estimated", "log10_prefactor_per_second_at_250_C": 12.1, "notes_on_the_results": {"doubts": ["By r²SCAN+rVV10 at 250 °C its H could return within a second, so its rate holds only if that H is carried off.", "Its saddle wasn't followed down to the reactants and the products.", "The search moved inhibitors by up to 4.1 Å across the face, and the energies include that. No barrier to those moves was calculated, so the layer may block more than this shows."]}}, "log10_rate_of_the_fastest_reaction_per_site_per_second": {"r²SCAN+rVV10": [-3.6, -3.4, -3.2], "rev-vdW-DF2": [-7.5, -6.5, -5.8], "optB88-vdW": [-4.4, -4.0, -3.7], "spread": [3.9, 3.1, 2.6]}}, "SiO₂": {"cell": "1.45 nm², with 164 atoms in the slab and its layer, 1×1 k-points and a cutoff of 540 eV", "whole_molecule": {"shortest_distances_Å": {"its Ru to an inhibitor's H": 2.97}, "height_of_its_Ru_above_the_undisturbed_layer's_highest_heavy_atom_Å": -0.4, "bader_charge_of_the_bound_molecule_e": 0.02, "binding_energy_eV": {"r²SCAN+rVV10": -0.73, "rev-vdW-DF2": -0.68, "optB88-vdW": -0.98, "HSE06-D3(BJ)": -0.78, "ωB97M-V": -0.86, "spread": "0.30 eV (41%)"}, "vibrations": "estimated", "desorption": {"log10_prefactor_per_second_at_250_C": 18.2, "log10_rate_constant_per_second": {"r²SCAN+rVV10": [10.9, 12.3, "at once"], "rev-vdW-DF2": [11.5, 12.8, "at once"], "optB88-vdW": [7.9, 9.9, 11.2], "HSE06-D3(BJ)": [10.3, 11.8, 12.9], "ωB97M-V": [9.3, 11.1, 12.2], "spread": [3.6, 2.9, null]}}}, "fastest_reaction_by_r²SCAN+rVV10_at_250_C": {"equation": "O–H* + Ru(EtCp)₂ → O–Ru(EtCp)* + EtCpH", "doubts": ["Some of these results are doubtful; see the notes after them."], "sort": "exchange of its EtCp with the face's O–H", "lengths_at_its_top_Å": {"O–H, parting": 1.23, "H–C, forming": 1.36, "Ru–O, forming": 2.24}, "barrier_eV": {"r²SCAN+rVV10": 2.58, "rev-vdW-DF2": 2.65, "optB88-vdW": 2.47, "HSE06-D3(BJ)": 2.93, "ωB97M-V": 2.81, "spread": "0.46 eV (18%)"}, "top_eV": {"r²SCAN+rVV10": 1.85, "rev-vdW-DF2": 1.97, "optB88-vdW": 1.49, "HSE06-D3(BJ)": 2.15, "ωB97M-V": 1.95, "spread": "0.66 eV (36%)"}, "reaction_energy_with_the_by_product_in_the_gas_eV": {"r²SCAN+rVV10": 2.21, "rev-vdW-DF2": 2.19, "optB88-vdW": 1.9, "HSE06-D3(BJ)": 2.26, "ωB97M-V": 2.22, "spread": "0.36 eV (16%)"}, "desorption_barrier_of_the_by_product_eV": {"r²SCAN+rVV10": 1.05, "rev-vdW-DF2": 0.9, "optB88-vdW": 1.11, "HSE06-D3(BJ)": 0.76, "ωB97M-V": 1.05, "spread": "0.35 eV (33%)"}, "vibrations": "estimated", "log10_prefactor_per_second_at_250_C": 11.9, "notes_on_the_results": {"doubts": ["Its saddle wasn't followed down to the reactants and the products."]}}, "log10_rate_of_the_fastest_reaction_per_site_per_second": {"r²SCAN+rVV10": [-24.1, -20.0, -17.1], "rev-vdW-DF2": [-25.5, -21.1, -18.1], "optB88-vdW": [-19.8, -16.5, -14.3], "HSE06-D3(BJ)": [-27.6, -22.9, -19.6], "ωB97M-V": [-25.3, -21.0, -18.0], "spread": [7.8, 6.4, 5.3]}}}, "comparison": {"about": "These are calculated steps on ideal slabs, and no forecast of whether or where a film grows, even where the methods agree. A rule that we built on such steps called 22 of 50 published cases of selective deposition rightly (44%), where always saying “no selectivity” gets 25. What follows comes from the same states as the rates above. The precursor's uptake is how often an empty site gains it for at least a second. Where the bound molecule stays that long, every collision is assumed to count, less any that a calculated saddle before that state turns back. Otherwise it's the collisions times the chance of its likeliest reaction that leaves its central atom there. It has a range where a product can fall back or carry that atom off, or where the whole molecule, if it ignored its neighbours, would fill most sites but leaves within a second, as the further step that uses that state up takes a second or no time. Where r²SCAN+rVV10 has a by-product leave within that second, its calculated exit is the further step, and gives no range. By our own criterion the inhibitor stays where a lone molecule takes the layer's form within 100 s at 100 Pa, and then can't return to the gas within a second. A form that loses an H to a metal, or an acidic one to a bare metallic nitride's N or a metal's adsorbed O (whose hop to the metal is assumed), stays instead unless it's over 0.2 eV uphill in free energy, with that H adsorbed or gone as H₂ at 0.1 Pa, and always where we lack the H's energy. The layer is then taken to be complete, unless heat removes one of its molecules, or takes one over the top of a scission on a metal (other than a β hydrogen's), within a second, which may only thin it, and the precursor then has no rate. Nor has it where a form that wouldn't last crosses such a top, or loses one of two fragments other than H, sooner than it returns to the gas. Otherwise, where no form stays the surface is taken to be clean, though a few molecules may still break there, and where only another form does, whose layer wasn't calculated, the precursor has no rate. A layer is full by our own cut-off on what a further molecule gains, and a missing molecule's site is as it was before the inhibitor came. Further bonds, cross-links and reactions of a molecule's leftover ligands are left out, and only a few sorts of loss were searched. A form that has given off a by-product is assumed not to return, though on a hydroxylated oxide it might, by taking a neighbouring OH's proton.", "the_inhibitor's_fate": {"Ru(0001)": {"note": "These leave out a possible way of decomposing, which wasn't searched.", "r²SCAN+rVV10": ["thins or decomposes", "thins or decomposes", "thins or decomposes"], "rev-vdW-DF2": ["thins or decomposes", "thins or decomposes", "thins or decomposes"], "optB88-vdW": ["thins or decomposes", "thins or decomposes", "thins or decomposes"]}, "SiO₂": {"r²SCAN+rVV10": ["stays", "stays", "stays"], "rev-vdW-DF2": ["stays", "stays", "stays"], "optB88-vdW": ["stays", "stays", "stays"], "HSE06-D3(BJ)": ["stays", "stays", "stays"], "ωB97M-V": ["stays", "stays", "stays"]}}, "at_250_C": {"the inhibitor": "By r²SCAN+rVV10, on Ru(0001) the inhibitor thins or decomposes, and on SiO₂ it stays. On Ru(0001) heat breaks up a better-held molecule of the layer in very roughly 10^-10 s (C₈H₂₀NSi* → CH₂* + C₇H₁₈NSi*, -0.3 eV), though its fragments may rejoin. What that leaves can differ from the calculated gap. On SiO₂ one more molecule would still lower the free energy, by about 0.7 eV, so a real layer may be denser, and may block better."}}, "run_times": {"about": "Measured hours of all the calculations that this pair draws on, most of which other records share. A card is a GPU.", "programs": ["dft", "dft", "PET-MAD-S 1.6.0", "dft-python", "simple-dftd3 1.7"], "r²SCAN+rVV10": {"core_hours": 3351.93, "card_hours": 0.26}, "rev-vdW-DF2": {"core_hours": 249.19}, "optB88-vdW": {"core_hours": 261.09}, "HSE06-D3(BJ)": {"core_hours": 90.21, "card_hours": 0.04}, "ωB97M-V": {"core_hours": 208.88, "card_hours": 0.07}, "searches, and other runs": {"core_hours": 721.14, "card_hours": 0.18}}}